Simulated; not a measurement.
{"formula": "Sc3In", "space_group": "Pm-3m", "property": "pair of antisites", "of": {"defect": "In and Sc on each other's sites", "charge": 0}, "method": {"name": "r²SCAN supercell, relaxed in a fixed cell", "program": "dft", "known_error": "It wasn't checked against measurement; in our tests larger cells changed it by up to 0.52 eV, and may change it by more where the two atoms aren't neighbours or leave their sites."}, "notes": ["Two nearby atoms of unlike elements, from among In and Sc, were exchanged in a ferromagnetic supercell of 48 atoms that repeats every 11.1 Å, and all atoms were relaxed in the fixed cell.", "The remaining notes are on the crystal's structure and ground state.", "A real form can lie above another if it is made at high pressure or temperature. DFT can also misrank two forms, as r²SCAN puts rutile above anatase, and hcp Co above bcc.", "r²SCAN can give a metal moments that are too large, or that the real one lacks, and can choose the wrong order."], "values": {"energy_to_exchange_two_nearby_atoms_eV": 1.9}, "structure": {"cell": {"a": 4.525}, "sites": [["Sc", "3c", 0, 0.5, 0.5], ["In", "1a", 0, 0, 0]], "relaxed_in": "r²SCAN", "starting_structure": "a calculated one from the Materials Project"}, "ground_state": {"method": "r²SCAN", "program": "dft", "energy_above_hull_meV_per_atom": 17, "magnetic_order": "ferromagnetic"}, "notes_on_the_results": {"notes": ["The pair is In–Sc (3.20 Å), whose exchange takes 1.90 eV.", "The mean distance to the atoms that were nearest to each site goes from 3.20 to 3.21 Å with Sc on In's site (11 Sc and 1 In) and from 3.20 to 3.19 Å with In on Sc's site (9 Sc and 3 In, which end at 3.14 to 3.31 Å).", "The exchanged atoms' moments: Sc +0.4 μB, against +0.5 on its own site. Each is counted in a sphere whose size follows the atom's shortest bond, so part of a change can come from that. It changes the crystal's net moment by −0.35 μB.", "A learned potential (PET-OMat) gave DFT its first guess, and found no other low minimum by pushing the atoms around this pair, leaving aside any in which it goes back.", "The remaining notes are on the crystal's structure and ground state.", "The crystal lies 17 meV per atom above another structure of this formula, a measured one (COD 2310365) in space group P6_3/mmc."]}, "run_times": {"this_property": ["The learned potential PET-OMat, relaxations of a supercell with an antisite pair (48 atoms, 1 defect position): 17 s on 16 vCPUs (Intel Xeon).", "r²SCAN relaxation in a fixed cell, 2 runs (48 atoms, 20 k-points, spin-polarised): 4.1 min (3 steps) and 6.6 min (4 steps) on 16 vCPUs (Intel Xeon).", "r²SCAN single point, 3 runs (48 atoms, spin-polarised): from 2.6 min (20 k-points) to 38 min (135 k-points) on 16 vCPUs, summing to 47 min.", "r²SCAN single point, 2 runs (4 atoms, spin-polarised): 15 s (240 k-points) and 1.9 min (1,620 k-points) on 4 vCPUs (Intel Xeon 6975P-C).", "Together these used 16 vCPU-hours.", "Its runs, timed or not, include those on the perfect crystal."]}}